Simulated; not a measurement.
{"what": "The passage of one K atom through monolayer 1H-MoSe₂ with O in place of one Se of the upper face.", "series": ["Metals through monolayer 1H-MoSe₂ with O in place of one Se of the upper face (the metal changes)", "K through openings in monolayer 1H-MoSe₂ (the opening changes)", "K through sheets with O in place of one chalcogen of the upper face (the sheet changes)"], "method": "Plane-wave PAW DFT in our DFT code, with a smooth cutoff about 540 eV, Gaussian smearing of 0.01 eV, a dipole correction and a search for lower electronic states at each minimum and top. Structures, and every value that names no other method, are from r²SCAN+rVV10 on Γ alone, at its own lattice constant. The values of HSE06+rVV10, rev-vdW-DF2, RPBE are single points at those structures, and not their own minima or saddles. HSE06's rVV10 has our DFT code's own fitted damping. RPBE has no dispersion. Each value under energies includes the change that r²SCAN+rVV10 gave on a Γ-centred 3×3 k-mesh. The periodic cell is neutral, with one guest, and the sheet free-standing, with no substrate, metal film or field. Energies are static, with no zero-point or thermal terms, and with collinear spin and no spin–orbit coupling.", "search": "The learned potential PET-MAD-S 1.6 proposed the structures: it dropped the atom on up to ten spots of each face (or of one, where they're alike) and put it at 16 random places in the sheet, all within 2.5 Å of the defect's middle, and relaxed 8 ways through, of which 2 had their minima relaxed in DFT. The minima and tops given here were then relaxed in r²SCAN+rVV10, with every atom free and the cell fixed, the tops by a climbing elastic band. The atom was also dropped into the widest channel in r²SCAN+rVV10 itself. The path is the lowest over all those hops, which may be joined through copies by symmetry. Hops that looked far lower than the highest weren't climbed. No path was tried on which the atom stays behind in place of one of the sheet's, so a lower route may exist.", "lab_check": "The barriers are unchecked, as we found no measured one for a metal's passage through a known opening. Against related measurements, mostly on supported sheets or bulk crystals, r²SCAN+rVV10 missed two of our marks. Taking a top under the free atom's energy plus 0.3 eV as passable, it gave 4 of 5 reported outcomes (3 of them inferred with DFT's help), but not the only one that was blocked, Au at bilayer silica. For K on graphene it gave a binding 46% (0.46 eV) stronger, and a height just over 7% lower, than those on graphite, against marks of 25% and 7%. It met our marks on 6 bond lengths in graphene's holes (1.2% off on average; 4 are EXAFS fits of N-doped carbon powders) and on adatoms' sites and magnetism (5 of 6 right, but not Co's site).", "known_errors": "The search can miss a lower path or minimum. A second one, with other random starts and twice the effort, moved 5 of 58 random cases' barriers by over 0.1 eV: one down by 0.4 eV (53%), and four up by 8 to 14%. Another learned potential led DFT to a barrier over 0.1 eV lower in 2 of 27 (by 4 to 5%), and to such a deeper minimum in 1 of 28 (by 7% of its binding). Cells about twice as large moved 10 barriers by 0.05 eV on average (1.5% of their mean, but 45% of the smallest), and their binding energies by up to 7%, though the cases that depend most on the k-mesh weren't among them. In 4 cases VASP, on the same structures, differed by up to 0.02 eV in the barrier (at most 8%) and up to 0.13 eV in the binding energy (29% of that one).", "definitions": "A minimum counts if the guest has pulled none of the sheet's atoms from its place and lies within 3.3 Å of the defect's axis, or else only where no other was found. A landing is the lowest such one that an atom dropped from that side relaxed into, which can lie within the sheet, or at which the proposed paths stopped at over 2.2 Å from the middle on that side, if the way from there has the same top. A barrier is the path's top over that landing, so it leaves out the energy to get away again afterwards. The binding energy is the free atom's and the empty sheet's, less that of the deepest minimum that counts, which needn't lie on the path. A height is over the sheet's middle plane, as that lies about the atom. The solid metal is bcc K.", "empty_sheet": {"cell": "Mo27Se53O1", "unstrained_lattice_constant_A": 3.304, "faces_are_alike": false, "widest_straight_channel_radius_to_the_nuclei_A": 1.83, "cell_moment_muB": {"r²SCAN+rVV10": 0.0, "HSE06+rVV10": 0.0, "rev-vdW-DF2": 0.0, "RPBE": 0.0}, "highest_filled_and_lowest_empty_level_from_the_upper_vacuum_eV": {"r²SCAN+rVV10": [-5.63, -4.09], "HSE06+rVV10": [-5.86, -3.95]}, "about": "This is the lowest form that was found from starts near the plain cut. One whose atoms have hopped to other sites could be lower.", "largest_move_as_the_opening_relaxed_A": 0.25}, "free_atom_moment_muB": {"r²SCAN+rVV10": 1.0, "HSE06+rVV10": 1.0, "rev-vdW-DF2": 1.0, "RPBE": 1.0}, "energies": {"barrier_from_above_eV": {"r²SCAN+rVV10": 7.65, "HSE06+rVV10": 7.09, "rev-vdW-DF2": 7.46, "RPBE": 7.78}, "barrier_from_below_eV": {"r²SCAN+rVV10": 7.06, "HSE06+rVV10": 6.52, "rev-vdW-DF2": 6.89, "RPBE": 7.31}, "binding_energy_eV": {"r²SCAN+rVV10": 2.23, "HSE06+rVV10": 2.18, "rev-vdW-DF2": 1.87, "RPBE": 1.36}, "top_over_the_free_atom_eV": {"r²SCAN+rVV10": 5.42, "HSE06+rVV10": 4.9, "rev-vdW-DF2": 5.6, "RPBE": 6.42}, "deepest_minimum_over_the_solid_metal_eV": {"r²SCAN+rVV10": -1.31}, "top_over_the_solid_metal_eV": {"r²SCAN+rVV10": 6.34}, "deepest_minimum_over_an_adatom_on_the_perfect_sheet_eV": {"r²SCAN+rVV10": -0.62, "HSE06+rVV10": -0.6, "rev-vdW-DF2": -0.6, "RPBE": -0.5}, "top_over_an_adatom_on_the_perfect_sheet_eV": {"r²SCAN+rVV10": 7.03, "HSE06+rVV10": 6.48, "rev-vdW-DF2": 6.87, "RPBE": 7.28}}, "agreement": {"barrier_from_above": "The 4 functionals span 0.69 eV (9% of r²SCAN+rVV10's value), and agree on the sign.", "binding_energy": "The 4 functionals span 0.87 eV (39% of r²SCAN+rVV10's value), and agree on the sign.", "top_over_the_free_atom": "The 4 functionals span 1.52 eV (28% of r²SCAN+rVV10's value), and agree on the sign."}, "rates": {"about": "log₁₀ of the passages a second of an atom at the upper landing, by Arrhenius's law with an assumed, and not calculated, attempt frequency of 10¹³ per second. It leaves out getting away on the far side, and the atom's leaving by easier ways.", "at_100_C": {"r²SCAN+rVV10": -90.3, "HSE06+rVV10": -82.8, "rev-vdW-DF2": -87.8, "RPBE": -92.1, "spread_in_decades": 9.3}, "at_400_C": {"r²SCAN+rVV10": -44.3, "HSE06+rVV10": -40.1, "rev-vdW-DF2": -42.9, "RPBE": -45.2, "spread_in_decades": 5.2}}, "landing_from_above": {"height_A": 3.55, "nearest_neighbours_A": {"O": [2.47]}, "guest_hirshfeld_moment_muB": 0.0, "guest_bader_charge_e": 0.9, "largest_move_of_a_sheet_atom_A": 0.03, "cell_moment_muB": {"r²SCAN+rVV10": 1.0, "HSE06+rVV10": 1.0, "rev-vdW-DF2": 1.0, "RPBE": 1.0}, "about_the_moments": "On the finer k-mesh r²SCAN+rVV10 gives the cell 0.77 μB, so these moments, and the splitting of any levels, come partly from the coarser one.", "highest_filled_and_lowest_empty_level_from_the_upper_vacuum_eV": {"r²SCAN+rVV10": [-3.54, -3.45], "HSE06+rVV10": [-3.64, -3.32]}}, "landing_from_below": {"height_A": -4.22, "nearest_neighbours_A": {"Se": [3.19, 3.19, 3.24]}, "guest_hirshfeld_moment_muB": 0.0, "guest_bader_charge_e": 0.89, "largest_move_of_a_sheet_atom_A": 0.04, "cell_moment_muB": {"r²SCAN+rVV10": 1.0, "HSE06+rVV10": 1.0, "rev-vdW-DF2": 1.0, "RPBE": 1.0}, "about_the_moments": "On the finer k-mesh r²SCAN+rVV10 gives the cell 0.78 μB, so these moments, and the splitting of any levels, come partly from the coarser one.", "highest_filled_and_lowest_empty_level_from_the_upper_vacuum_eV": {"r²SCAN+rVV10": [-4.22, -4.11], "HSE06+rVV10": [-4.38, -3.98]}}, "top_of_the_path": {"height_A": -0.47, "nearest_neighbours_A": {"O": [2.31], "Mo": [2.42, 3.03, 3.03, 3.53, 3.54], "Se": [2.69, 2.91, 2.91, 3.33, 3.33]}, "guest_hirshfeld_moment_muB": 0.03, "guest_bader_charge_e": 0.65, "sheet_bonds_opened": ["Mo–O from 2.06 to 4.29 Å", "Mo–Se from 2.54 to 5.00 Å"], "sheet_bonds_made": ["Mo–Se from 4.30 to 2.62 Å", "Mo–Se from 4.24 to 2.59 Å"], "largest_move_of_a_sheet_atom_A": 1.83, "cell_moment_muB": {"r²SCAN+rVV10": 1.0, "HSE06+rVV10": 1.0, "rev-vdW-DF2": 1.0, "RPBE": 1.0}, "highest_filled_and_lowest_empty_level_from_the_upper_vacuum_eV": {"r²SCAN+rVV10": [-5.06, -4.63], "HSE06+rVV10": [-5.39, -4.44]}, "energy_of_bending_the_sheet_alone_eV": 6.04}, "path": {"about": "From above to below, in r²SCAN+rVV10, without the finer mesh. Energies count from the landing from above, and the images' include the smearing's entropy.", "steps": [{"minimum_eV": 0.0, "height_A": 3.55, "nearest_neighbours_A": {"O": [2.47]}}, {"hop": "climbed", "top_eV": 7.71, "images_height_A": [3.55, 3.31, 2.84, 0.97, -0.47, -1.85, -3.68, -4.2, -4.22], "images_eV": [0.0, 2.0, 3.98, 7.07, 7.72, 7.22, 4.49, 4.27, 0.59], "images_cell_moment_muB": [1.0, 1.0, 1.0, 1.0, 1.0, 1.0, 1.0, 1.0, 1.0]}, {"minimum_eV": 0.59, "height_A": -4.22, "nearest_neighbours_A": {"Se": [3.19, 3.19, 3.24]}}], "crosses_this_far_from_the_axis_A": 1.3, "higher_paths_tops_eV": [8.59]}, "structures": {"about": "Cartesian positions in Å, from r²SCAN+rVV10, of the guest and of 24 of the sheet's atoms about its way.", "cell": [[14.866, 8.583, 0.0], [-14.866, 8.583, 0.0], [0.0, 0.0, 17.0]], "empty": ["Mo 3.28 -1.89 -0.03", "Mo 1.55 0.89 -0.09", "Se 3.20 0.01 1.62", "Se 3.30 0.01 -1.68", "Se -4.94 2.85 1.67", "Se -4.96 2.86 -1.65", "Mo -1.55 0.89 -0.10", "O 0.00 0.00 0.93", "Se 0.00 0.00 -1.90", "Mo -3.29 3.79 0.00", "Se -1.61 2.77 1.62", "Se -1.66 2.85 -1.68", "Mo 0.00 3.79 -0.03", "Se 1.61 2.77 1.62", "Se 1.66 2.85 -1.68", "Mo -3.28 -1.90 -0.03", "Se -1.59 -2.78 1.62", "Se -1.64 -2.86 -1.68", "Mo 0.00 -1.78 -0.10", "Se 1.59 -2.78 1.62", "Se 1.64 -2.86 -1.68", "Mo -4.93 0.96 0.00", "Se -3.20 0.01 1.62", "Se -3.30 0.01 -1.68"], "landing_from_above": ["K -0.01 0.02 3.38", "Mo 3.28 -1.90 -0.03", "Mo 1.56 0.90 -0.11", "Se 3.21 0.01 1.61", "Se 3.31 0.01 -1.69", "Se -4.95 2.85 1.67", "Se -4.97 2.87 -1.64", "Mo -1.56 0.90 -0.11", "O 0.00 0.00 0.91", "Se 0.00 0.00 -1.91", "Mo -3.30 3.79 0.01", "Se -1.61 2.77 1.61", "Se -1.66 2.86 -1.68", "Mo 0.00 3.79 -0.03", "Se 1.61 2.77 1.62", "Se 1.67 2.86 -1.68", "Mo -3.28 -1.90 -0.03", "Se -1.60 -2.78 1.62", "Se -1.64 -2.87 -1.69", "Mo 0.00 -1.80 -0.11", "Se 1.60 -2.78 1.62", "Se 1.64 -2.87 -1.69", "Mo -4.94 0.96 0.01", "Se -3.21 0.01 1.61", "Se -3.31 0.01 -1.68"], "landing_from_below": ["K -1.88 1.09 -4.30", "Mo 3.28 -1.89 -0.03", "Mo 1.57 0.90 -0.11", "Se 3.21 0.01 1.61", "Se 3.32 0.01 -1.69", "Se -4.95 2.86 1.67", "Se -4.97 2.87 -1.65", "Mo -1.53 0.88 -0.11", "O 0.01 -0.01 0.89", "Se 0.03 -0.02 -1.92", "Mo -3.32 3.81 0.00", "Se -1.62 2.77 1.60", "Se -1.66 2.88 -1.66", "Mo 0.02 3.79 -0.03", "Se 1.62 2.76 1.62", "Se 1.67 2.86 -1.69", "Mo -3.28 -1.91 -0.03", "Se -1.59 -2.78 1.62", "Se -1.64 -2.88 -1.69", "Mo 0.00 -1.81 -0.11", "Se 1.59 -2.78 1.61", "Se 1.65 -2.88 -1.69", "Mo -4.96 0.97 0.00", "Se -3.20 0.02 1.60", "Se -3.32 0.00 -1.66"], "top_of_the_path": ["K -1.09 0.63 -0.64", "Mo 3.47 -2.00 -0.07", "Mo 1.91 0.69 -0.23", "Se 3.39 -0.10 1.61", "Se 3.65 -0.12 -1.78", "Se -4.88 2.82 1.62", "Se -4.95 2.86 -1.58", "Mo -3.13 1.81 -0.06", "O 0.52 -0.30 0.71", "Se 0.75 -0.43 -2.28", "Mo -3.32 4.30 0.02", "Se -1.69 3.02 1.60", "Se -1.79 3.24 -1.74", "Mo 0.00 3.94 -0.06", "Se 1.55 2.62 1.50", "Se 1.62 2.77 -1.71", "Mo -3.42 -1.97 -0.06", "Se -1.49 -2.65 1.50", "Se -1.59 -2.79 -1.71", "Mo 0.36 -2.00 -0.23", "Se 1.78 -2.89 1.61", "Se 1.93 -3.10 -1.78", "Mo -5.38 0.73 0.02", "Se -3.46 -0.05 1.60", "Se -3.70 -0.07 -1.74"]}, "run_times": ["relaxation with r²SCAN+rVV10 in our DFT code (3 atoms): 7 s on 8 vCPUs (AMD EPYC).", "starting structures, relaxed by the learned potential PET-MAD-S 1.6 (81 atoms): 52 s on 4 vCPUs (AMD EPYC).", "r²SCAN+rVV10 relaxations in our DFT code, with searches for lower electronic states, 10 runs (81 to 82 atoms): 172 to 2,756 s each on 16 vCPUs (AMD EPYC, Intel Xeon).", "a search for resting places and paths, by the learned potential PET-MAD-S 1.6 (82 atoms): 1,301 s on 8 vCPUs (AMD EPYC).", "r²SCAN+rVV10 climbing elastic band in our DFT code, with a search for lower electronic states at its top, 2 runs (82 atoms): 4,996 to 6,466 s each on 16 vCPUs (Intel Xeon).", "single points in our DFT code, with searches for lower electronic states, by r²SCAN+rVV10, rev-vdW-DF2, RPBE, 5 runs (1 to 82 atoms): 37 to 2,593 s each on 16 vCPUs (AMD EPYC, Intel Xeon).", "HSE06+rVV10 single point in our DFT code, started from r²SCAN+rVV10's, with searches for lower electronic states, 3 runs (82 atoms): 104 to 157 s each on one H100.", "single points in our DFT code, with searches for lower electronic states, by r²SCAN+rVV10 (81 atoms): 257 s on 16 vCPUs (AMD EPYC).", "HSE06+rVV10 single point in our DFT code, started from r²SCAN+rVV10's, with searches for lower electronic states, 2 runs (1 to 81 atoms): 16 to 54 s each on one H200.", "r²SCAN+rVV10 relaxation of the solid metal in our DFT code (1 atoms): 11 s on 8 vCPUs (AMD EPYC)."]}